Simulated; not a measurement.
{"formula": "C5H11NNiO7S", "space_group": "P2_1", "property": "relaxed structure and formation energy", "method": {"name": "r²SCAN+rVV10", "program": "dft", "known_error": "On molecular and organic crystals with hydrogen in our tests, none with a Hubbard U, it put 14 formation energies 0.1 eV per atom below their measured enthalpies, and made volumes 5% too small, on average. Its competing phases and elements may have used one too. Put on one zero, their energies agreed within 0.13 meV per atom in nine of ten, but about one magnetic run in fifty ended in another state."}, "notes": ["The hull is built from a list of measured and predicted phases of these elements, in the same method. Most of those were relaxed by a learned potential and then loosely by DFT, which in a few left the potential's cell as it was.", "In our tests the cohesive energies of 22 transition metals missed by 0.4 eV per atom on average, and a compound carries its elements' errors in proportion.", "The formation energy leaves out zero-point energy, which matters with so much hydrogen, and in our tests those of compounds rich in N–H bonds lay 0.06 to 0.19 eV per atom below their measured enthalpies.", "An organic compound can lie far above the hull and still keep, since its bonds change only over high barriers.", "The groups are judged by their atoms' distances, and leave out bonds to metals.", "A label such as H1 counts that element's sites, in the structure's order.", "The formation energy is relative to N₂ molecules, H₂ molecules, ferromagnetic fcc Ni, graphite, O₂ molecules and orthorhombic S₈.", "Without a U, the gap in r²SCAN+rVV10 of a compound with moments on an open d shell can be several times too narrow.", "r²SCAN+rVV10 can choose the wrong magnetic order, or give one to a crystal that really has none."], "caution": "Some of these results are doubtful; see the notes after them.", "structure": {"cell": {"a": 5.265, "b": 9.457, "c": 9.558, "beta": 103.23}, "sites": [["N", "2a", 0.1751, -0.0003, 0.2342], ["H", "2a", 0.0313, 0.9744, 0.0122], ["H", "2a", 0.1165, 0.6277, 0.3959], ["H", "2a", 0.2299, 0.3549, 0.229], ["H", "2a", 0.2714, 0.6632, 0.2765], ["H", "2a", 0.3207, 0.1592, 0.753], ["H", "2a", 0.3296, 0.95, 0.207], ["H", "2a", 0.3812, 0.9572, 0.617], ["H", "2a", 0.3848, 0.2403, 0.1259], ["H", "2a", 0.4729, 0.1249, 0.3576], ["H", "2a", 0.4815, 0.0447, 0.852], ["H", "2a", 0.4612, 0.3626, 0.4723], ["Ni", "2a", 0.0307, 0.8822, 0.3794], ["C", "2a", 0.0329, 0.5199, 0.8967], ["C", "2a", 0.1152, 0.173, 0.417], ["C", "2a", 0.2326, 0.2484, 0.1861], ["C", "2a", 0.2667, 0.1358, 0.3031], ["C", "2a", 0.2938, 0.4558, 0.8866], ["O", "2a", 0.0389, 0.5819, 0.5526], ["O", "2a", 0.1592, 0.2921, 0.4771], ["O", "2a", 0.1113, 0.6853, 0.3096], ["O", "2a", 0.3043, 0.3877, 0.7733], ["O", "2a", 0.3638, 0.8862, 0.5401], ["O", "2a", 0.4491, 0.0855, 0.7535], ["O", "2a", 0.4865, 0.4764, 0.9875], ["S", "2a", 0.0874, 0.7105, 0.9255]], "relaxed_in": "r²SCAN+rVV10", "before_relaxation": {"source": "a measured one from the Crystallography Open Database", "space_group": "P2_1", "cell": {"a": 5.319, "b": 9.553, "c": 9.73, "beta": 101.23}, "sites": [["N", "2a", 0.1819, 0, 0.2393], ["H", "2a", 0.0406, 0.9726, 0.0317], ["H", "2a", 0.148, 0.6318, 0.3814], ["H", "2a", 0.224, 0.3407, 0.2249], ["H", "2a", 0.2689, 0.6772, 0.2696], ["H", "2a", 0.2877, 0.129, 0.7663], ["H", "2a", 0.3041, 0.96, 0.2154], ["H", "2a", 0.3618, 0.9623, 0.5898], ["H", "2a", 0.3637, 0.2417, 0.1335], ["H", "2a", 0.4458, 0.1333, 0.3465], ["H", "2a", 0.4533, 0.0413, 0.8477], ["H", "2a", 0.4827, 0.3674, 0.4734], ["Ni", "2a", 0.043, 0.8822, 0.3847], ["C", "2a", 0.0189, 0.5147, 0.8885], ["C", "2a", 0.1072, 0.173, 0.4149], ["C", "2a", 0.2276, 0.2471, 0.1867], ["C", "2a", 0.2638, 0.1379, 0.3025], ["C", "2a", 0.275, 0.4485, 0.8737], ["O", "2a", 0.0379, 0.581, 0.5515], ["O", "2a", 0.1419, 0.2925, 0.4698], ["O", "2a", 0.1426, 0.6889, 0.318], ["O", "2a", 0.2822, 0.3807, 0.7623], ["O", "2a", 0.3768, 0.8985, 0.5356], ["O", "2a", 0.4323, 0.078, 0.7666], ["O", "2a", 0.4596, 0.4652, 0.9712], ["S", "2a", 0.079, 0.702, 0.9213]]}}, "values": {"formation_energy_eV_per_atom": -0.744, "energy_above_hull_meV_per_atom": 122, "cohesive_energy_eV_per_atom": 4.47, "band_gap_eV": 3.37, "gap_is_direct": false, "least_direct_gap_eV": 3.4, "density_g_per_cm3": 2.06, "volume_Å3_per_atom": 8.91, "magnetic_order": "antiferromagnetic", "kind_of_order_is_decided_in_this_method": true, "net_moment_μB_per_formula_unit": 0.0, "covalent_groups_of_non_metals_per_formula_unit": {"C5H5NO4S": 1, "H2O": 3}, "dimensions_of_bonding": 1, "is_polar": true, "nearest_neighbours_Å": {"H–O": 0.97, "N–H": 1.02, "H–C": 1.09, "C–O": 1.25, "C–S": 1.81, "Ni–O": 2.02}, "neighbours": {"N": "1 H at 1.02 Å, 2 C at 1.47 and 1.48 Å (C–N–C 112°) and 1 Ni at 2.05 Å", "H1, H3, H8 and H9": "1 C at 1.09 to 1.10 Å", "H2, H4, H10 and H11": "1 O at 0.98 to 0.99 Å, facing 1 O at 1.64 to 1.73 Å (O–H···O 156 to 176°)", "H5": "1 O at 0.97 Å, facing 1 O at 2.17 Å (O–H···O 139°)", "H6": "1 N at 1.02 Å, facing 1 O at 1.98 Å (N–H···O 158°)", "H7": "1 O at 0.98 Å, facing 1 O at 1.76 Å (O–H···O 174°)", "Ni": "5 O (1 at 2.02, 2 at 2.05 and 2 at 2.06 Å) and 1 N at 2.05 Å [NiO₅N octahedron, angles 81 to 98°]", "C1": "1 H at 1.09 Å, 1 N at 1.47 Å, 1 C at 1.53 Å (N–C–C 114°) and 1 S at 1.84 Å", "C2 and C5": "2 O at 1.25 to 1.27 Å (124° apart) and 1 C at 1.53 Å", "C3": "2 H at 1.09 Å (110° apart), 1 C at 1.52 Å and 1 S at 1.81 Å (C–C–S 103°)", "C4": "1 H at 1.10 Å, 1 N at 1.48 Å and 2 C at 1.52 and 1.53 Å", "O1, O2 and O4": "1 C at 1.26 to 1.27 Å and 1 Ni at 2.02 to 2.06 Å (C–O–Ni 113 to 127°)", "O3 and O5": "2 H at 0.98 to 0.99 Å (107 to 108° apart) and 1 Ni at 2.05 Å", "O6": "2 H at 0.97 and 0.99 Å (105° apart)", "O7": "1 C at 1.25 Å", "S": "2 C at 1.81 and 1.84 Å (91° apart)"}, "lowest_mixture_of_other_formulas": [{"formula": "NH4HCO3", "space_group": "Pccn", "share_of_atoms": 0.385, "formation_energy_eV_per_atom": -0.965, "structure_is_from": "the Materials Project"}, {"formula": "H2O", "space_group": "R-3", "share_of_atoms": 0.346, "formation_energy_eV_per_atom": -1.067, "structure_is_from": "the Materials Project"}, {"formula": "C", "share_of_atoms": 0.141}, {"formula": "NiCO3", "space_group": "R-3c", "share_of_atoms": 0.064, "formation_energy_eV_per_atom": -1.456, "structure_is_from": "the Materials Project"}, {"formula": "Ni3S4", "space_group": "Fd-3m", "share_of_atoms": 0.045, "formation_energy_eV_per_atom": -0.506, "structure_is_from": "the Materials Project"}, {"formula": "NiS2", "space_group": "Pa-3", "share_of_atoms": 0.019, "formation_energy_eV_per_atom": -0.46, "structure_is_from": "the Materials Project"}], "energy_above_that_mixture_meV_per_atom": 122}, "measured": ["Measured at an unlisted temperature: a = 5.319 Å, b = 9.553 Å, c = 9.730 Å and β = 101.23° (Inorganic Chemistry, 2012; COD 4328974). The relaxed volume is 4.5% smaller. In the measured cell, the relaxed fractional coordinates put every atom but H within 0.22 Å of its measured place, and every H within 0.36 Å. A measured place of H is often rough, above all where it was found with X-rays, which hardly see H and put it too near the atom that it is bonded to.", "Measured: volume 9.33 Å³/atom (293 K, diffraction)."], "notes_on_the_results": {"notes": ["DFT reaches this structure both by itself and after a learned potential has taken the relaxation's first steps. No distortion of lower symmetry was looked for, except any that an order of spins or orbitals brings, so the crystal may be unstable against one.", "The lowest orders that were compared lie within 1 meV per magnetic atom of each other, so in this method the crystal would order only below about 10 K, if at all, unless other pairs of spins couple more strongly.", "The strongest bonds, judged by their lengths, form chains and separate H₂O groups, and the shortest contact between those is H–O at 1.64 Å. Between atoms other than H it is O–O at 2.63 Å.", "Learned potentials relaxed some other structures of this formula and put them higher, and DFT didn't calculate them, so one may still be lower. The nearest is in space group P2_1/c, and is estimated to lie about 35 meV per atom higher.", "The relaxed crystal is itself among the listed phases, and the Materials Project or the COD lists a sample in its space group.", "The band gap is indirect, from the zone-boundary point k = (0.5, 0, −0.5) to the zone-boundary point k = (0, 0.5, 0). The least direct gap lies at the zone-boundary point k = (0.5, 0, −0.5). Here k is in the reciprocal axes of the conventional cell."]}, "run_times": {"relaxation_and_ground_state": ["The learned potential PET-OMat, first guess at the structure, which DFT may not use (52 atoms): 18 s on 4 vCPUs (Intel Xeon).", "r²SCAN+rVV10 single point, 15 runs: from 9 s (52 atoms, 16 k-points, light settings) to 22 s (104 atoms, 8 k-points, spin-polarised, light settings) on 16 vCPUs (AMD EPYC), summing to 4.0 min.", "r²SCAN+rVV10 relaxation, 4 runs (52 atoms, spin-polarised): from 48 s (12 k-points, 10 steps) to 68 s (84 k-points, 2 steps) on 16 vCPUs (AMD EPYC), summing to 3.9 min.", "r²SCAN+rVV10 single point with band energies, 2 runs (52 atoms, 84 k-points, spin-polarised): 76 s (bands at 59 k-points) and 2.5 min (bands at 114 k-points) on 16 vCPUs (AMD EPYC).", "Together these used 3.1 vCPU-hours."]}}